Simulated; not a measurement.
{"formula": "FrAsS3", "space_group": "Immm", "property": "electric field gradients and quadrupole couplings", "method": {"name": "r²SCAN+rVV10", "program": "dft", "known_error": "In our tests on 74 crystals, 83 quadrupole couplings of various elements lay typically 10% from the measured ones, and within 25% four times in five, though small ones can be far off."}, "notes": ["The gradients are for atoms at rest. Vzz is the tensor's principal value of largest size. A coupling is the size of eQVzz/h, for the isotope's tabulated quadrupole moment Q (Stone, IAEA, INDC(NDS)-0833, 2021). A site's number counts its element's sites in the structure's order.", "We haven't compared a gradient at Fr with measurement, so the known error doesn't cover it.", "The values leave out spin–orbit coupling.", "The remaining notes are on the crystal's structure and ground state.", "Nearly all the compounds of Fr from which the hull is built are copies of like elements' compounds, so a missing competing phase is likelier than usual.", "The gap in r²SCAN+rVV10 is typically 20 to 30% too narrow, by our tests."], "values": {"sites": {"Fr": {"Vzz_1e21_V_per_m2": 12.8, "asymmetry": 0.61}, "As": {"Vzz_1e21_V_per_m2": -11.7, "asymmetry": 0.52, "Vzz_axis": "along a", "isotope": "75As", "quadrupole_coupling_size_MHz": 87.7, "highest_NQR_line_MHz": 45.8}, "S1": {"Vzz_1e21_V_per_m2": -21.6, "asymmetry": 0.5, "isotope": "33S", "quadrupole_coupling_size_MHz": 36.2, "highest_NQR_line_MHz": 18.9}, "S2": {"Vzz_1e21_V_per_m2": 23.4, "asymmetry": 0.13, "isotope": "33S", "quadrupole_coupling_size_MHz": 39.2, "highest_NQR_line_MHz": 19.7}}}, "structure": {"cell": {"a": 7.317, "b": 8.806, "c": 9.851}, "sites": [["Fr", "4g", 0, 0.2641, 0], ["As", "4i", 0, 0, 0.34], ["S", "4h", 0, 0.1878, 0.5], ["S", "8m", 0.247, 0, 0.2321]], "relaxed_in": "r²SCAN+rVV10", "starting_structure": "a guess, made by putting other elements into another crystal's structure, with its cell estimated from like compounds, by learned potentials and a fit to DFT's volumes"}, "ground_state": {"method": "r²SCAN+rVV10", "program": "dft", "energy_above_hull_meV_per_atom": 32, "magnetic_order": "none"}, "notes_on_the_results": {"notes": ["By Löwdin's projections, As's p orbital along the axis of Vzz holds 0.93 electrons, and the two across it 0.92 each on average. These counts move charge from anions to cations, so they compare only between sites with like neighbours, and to about 0.03 electron. In our tests an imbalance of under 0.2 electron followed the gradient poorly."]}, "run_times": {"this_property": ["r²SCAN+rVV10 single point with electric field gradients (10 atoms, 5×5×5 k-mesh): 41 s on 4 vCPUs (Intel Xeon).", "r²SCAN+rVV10 single point (10 atoms, 5×5×5 k-mesh): 47 s on 4 vCPUs (Intel Xeon).", "Together these used 5.9 vCPU-minutes."]}}